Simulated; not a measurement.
{"title": "On fluorinated wurtzite ZnO(10-10), with 11.9 F per nm², one Zn atom takes 1 NMe₂ in exchange for the surface's halide", "sort": "ligand exchange", "process": "A model of a step in thermal atomic layer etching. Materials and reagents are varied systematically, so this pair needn't be a known or workable etch.", "surface": "fluorinated wurtzite ZnO(10-10), with 11.9 F per nm². The reacting atom is one of the top Zn atoms, chosen for its bonds to F. It starts with 4 F and 1 O as neighbours, of which no F is terminal.", "notation": "Each energy is that of its equation's right side less the left, so it's negative where energy is released. What isn't in square brackets is a gas. NMe₂ is dimethylamide.", "series": [{"series": "On fluorides and fluorinated surfaces, a metal atom takes 1 NMe₂ in exchange for the surface's halide", "what_changes": "the surface", "here": "fluorinated wurtzite ZnO(10-10), with 11.9 F per nm²"}, {"series": "On fluorinated wurtzite ZnO(10-10), with 11.9 F per nm², one Zn atom takes 1 of an anionic ligand in exchange for the surface's halide", "what_changes": "the ligand", "here": "NMe₂"}, {"series": "On fluorinated wurtzite ZnO(10-10), with 11.9 F per nm², one Zn atom takes one NMe₂ after another", "what_changes": "their number", "here": 1}], "method": {"slab": "The slab was cut from the bulk crystal, with 4 bilayers, of which the lowest 2 are held. Some of the top layer's O were each exchanged for two F, at places that were sought with the learned potential PET-MAD and ranked in r²SCAN+rVV10. That layer is an oxyfluoride, with about a quarter of the F below the surface. Its back has the same ending, which is held too. For this record DFT relaxed all but the 72 held atoms of the slab's 144 (Zn₆₄O₄₈F₃₂), in a periodic cell of 12.23 by 12.23 Å at 116° (1.34 nm²) that is 32.5 Å high.", "dft": "Plane-wave PAW DFT in our DFT code, with a cutoff of 570 eV (around which the plane waves fade out), the Γ point alone, Gaussian smearing of 0.02 eV and a dipole correction. Each gas is one molecule in a box, at the same cutoff. Structures were converged on r²SCAN+rVV10's own forces, to 0.03 eV/Å unless a doubt says otherwise, by our optimiser, in which a learned potential only chooses the next point. Each energy is then a single point with a search for lower electronic states, magnetic ones included. The values in HSE06-D3(BJ), rev-vdW-DF2, RPBE and ωB97M-V are such single points on r²SCAN+rVV10's structures, and not those methods' own minima or saddles. RPBE has no dispersion term, so can put a state that dispersion binds, as it does a large adsorbed molecule, far too high.", "search": "Each changed surface was searched with the potential PET-MAD-S 1.6, learned from r²SCAN without spin, with D3(BJ) added, in 144 to 624 relaxations from random starts, short hot dynamics, ligands placed anew and hops of anions. Only forms in which every ligand is whole and bonded to the reacting atom, and no other metal atom has moved by over 1.6 Å, were counted. Those counts include a deeper search, from new starts and with more moves of anions, for the surface without its Zn atom and 2 F. The vacancy was also searched without the limit on moves, which gained 0.1 eV at most. Molecules' shapes and spins were searched with the learned potential OrbMol-v2. DFT relaxed the lowest one or few of each, and its own lowest is given. A lower form may exist."}, "known_errors": ["This sort missed our check against the temperatures at which chlorosilanes and TiCl₄ begin to etch fluoride powders, which tests only an order. Over 17 cases, the energy of an atom's whole removal from one flat face in r²SCAN+rVV10 put 28 of 38 like pairs (74%) in the measured order, where the mark was 75% and chance gives 50%. Those cases rest on seven slabs, and no other ligand or sort of surface was tested.", "A search with twice the effort and another seed led DFT to a form of one of the changed surfaces over 0.1 eV lower in 11 of 46 repeated cases (by up to 1.33 eV). Those repeats were made without any deeper search. On halides, slabs with 1.5 to 2.1 times the atoms changed 12 cases' energies by 0.076 eV on average (2.1% of their mean size), and by at most 0.22. VASP, on the same structures and where it found the same total moments, changed 26 cases' energies by 0.035 eV on average (1.3% of their mean size), and by at most 0.18. A finer k-mesh changed 24 cases' energies by 0.007 eV on average (0.2% of their mean size), and by at most 0.08.", "With two or more ligands on the atom, one search alone can miss a far lower form. ", "Molecules and crystals passed our check of the changes between like cases, against measured or tabulated enthalpies, which include the vibrations that these energies lack. r²SCAN+rVV10's mean errors, with their shares of the enthalpies' mean size, were 0.17 eV (5%) for 19 sublimations of halides, 0.10 eV (9%) for 13 gaseous dimers and adducts, 0.31 eV (33%) for 9 gas reactions that each exchange two to four F for Cl (half of it from InF₃ alone) and 0.33 eV (35%) for 4 reactions that form gaseous acetylacetonates. In the first two groups its values mostly lie above the enthalpies. On r²SCAN+rVV10's structures the four shares were 4, 8, 50 and 52% in HSE06-D3(BJ); 11, 10, 39 and 46% in rev-vdW-DF2; 43, 42, 41 and 53% in RPBE; 4, 5, 35 and 24% in ωB97M-V.", "Energies are electronic ones, extrapolated to no smearing, with no zero-point, thermal or entropy terms and no spin–orbit coupling. They hold for this slab and coverage, and the slab's size wasn't varied for this case.", "These are differences between minima. No barrier was calculated, nor any decomposition of the ligands, and each gas is the one written molecule, though some would condense or form larger ones."], "values": [{"quantity": "energy to take up the last ligand from its acid", "definition": "[the starting surface] + HNMe₂ → [the surface with 1 NMe₂ on its Zn atom and 1 F fewer] + HF", "eV": {"r²SCAN+rVV10": -0.06, "HSE06-D3(BJ)": 0.05, "rev-vdW-DF2": -0.01, "ωB97M-V": -0.11}}, {"quantity": "energy for the atom to leave with its ligands", "definition": "[the surface with 1 NMe₂ on its Zn atom and 1 F fewer] → [the surface without its Zn atom and 2 F] + ZnF(NMe₂)", "eV": {"r²SCAN+rVV10": 3.39, "HSE06-D3(BJ)": 3.09, "rev-vdW-DF2": 2.75, "RPBE": 1.19, "ωB97M-V": 3.37}, "agreement": "The 4 methods with dispersion agree on the sign, and span 0.64 eV, or 19% of r²SCAN+rVV10's value. RPBE, without dispersion, has the same sign as r²SCAN+rVV10."}, {"quantity": "energy for the atom to leave as its plain halide", "definition": "[the starting surface] → [the surface without its Zn atom and 2 F] + ZnF₂", "eV": {"r²SCAN+rVV10": 2.76, "HSE06-D3(BJ)": 2.6, "rev-vdW-DF2": 2.21, "RPBE": 1.41, "ωB97M-V": 2.68}, "agreement": "The 4 methods with dispersion agree on the sign, and span 0.55 eV, or 20% of r²SCAN+rVV10's value. RPBE, without dispersion, has the same sign as r²SCAN+rVV10."}, {"quantity": "energy of the whole removal from this site", "definition": "[the starting surface] + HNMe₂ → [the surface without its Zn atom and 2 F] + ZnF(NMe₂) + HF", "eV": {"r²SCAN+rVV10": 3.33, "HSE06-D3(BJ)": 3.14, "rev-vdW-DF2": 2.73, "RPBE": 2.02, "ωB97M-V": 3.26}, "agreement": "The 4 methods with dispersion agree on the sign, and span 0.60 eV, or 18% of r²SCAN+rVV10's value. RPBE, without dispersion, has the same sign as r²SCAN+rVV10."}, {"quantity": "energy to take up the last ligand from another reagent", "definition": "[the starting surface] + Ga(NMe₂)₃ → [the surface with 1 NMe₂ on its Zn atom and 1 F fewer] + GaF(NMe₂)₂", "eV": {"r²SCAN+rVV10": -0.8, "RPBE": -0.08, "ωB97M-V": -0.81}}, {"quantity": "energy of the whole removal from this site by that reagent", "definition": "[the starting surface] + Ga(NMe₂)₃ → [the surface without its Zn atom and 2 F] + ZnF(NMe₂) + GaF(NMe₂)₂", "eV": {"r²SCAN+rVV10": 2.59, "HSE06-D3(BJ)": 2.46, "rev-vdW-DF2": 2.04, "RPBE": 1.11, "ωB97M-V": 2.57}, "agreement": "The 4 methods with dispersion agree on the sign, and span 0.55 eV, or 21% of r²SCAN+rVV10's value. RPBE, without dispersion, has the same sign as r²SCAN+rVV10."}], "notes": ["With 1 NMe₂, 1 of the surface's own O has changed site. That state's energy includes this, on which the methods can differ much.", "Around the vacancy, 1 of the surface's own O has changed site. That state's energy includes this, on which the methods can differ much."], "states": {"about": "All of these are r²SCAN+rVV10's, unless a key names another method. An atom's number is its place in the cell, and a bonded neighbour is any atom within about 1.3 times the sum of the covalent radii. A slab's gap and edges are those of the whole thin slab at its k-points, surface states and underside included, so they aren't the material's own. Where a molecule has no bound empty level, its LUMO is a state of its box. The dipole is the whole cell's, and is positive where its positive end is on top. Numbers differ from state to state. Positions are those of the reacting atom, its ligands and their bonded neighbours, or of the atoms around a vacancy, with the vacuum along +z.", "each": [{"state": "the starting surface", "formula": "Zn₆₄O₄₈F₃₂", "bonded_neighbours_Å": {"Zn131": "F139 1.92, F144 1.94, F122 2.08, F107 2.23, O117 2.01"}, "bonds_that_tie_it_to_the_surface_Å": {"Zn131": [1.92, 1.94, 2.01, 2.08, 2.23]}, "bader_charges_e": {"Zn131": 1.46}, "gap_eV": {"r²SCAN+rVV10": 1.79, "HSE06-D3(BJ)": 3.08}, "band_edges_from_the_vacuum_eV": {"r²SCAN+rVV10": {"highest_filled": -7.93, "lowest_empty": -6.14}, "HSE06-D3(BJ)": {"highest_filled": -8.88, "lowest_empty": -5.8}}, "dipole_e_Å": -0.04, "positions_Å": "F107 -1.09 4.79 15.83; O117 0.61 7.13 16.27; F122 1.87 4.48 16.88; Zn131 0.19 5.58 17.47; F139 -0.90 4.21 18.26; F144 0.99 6.71 18.82"}, {"state": "the surface with 1 NMe₂ on its Zn atom and 1 F fewer", "formula": "Zn₆₄C₂H₆NO₄₈F₃₁", "other_starts_relaxed_by_dft_lie_higher_by_eV": [0.08, 0.08, 0.15], "bonded_neighbours_Å": {"Zn131": "O117 1.89, N144 1.94, F107 2.05, F122 2.08"}, "bonds_that_tie_it_to_the_surface_Å": {"Zn131": [1.89, 2.05, 2.08]}, "ligands'_bonds_to_metal_atoms_Å": ["NMe₂: N144–Zn131 1.94, N144–Zn136 2.01"], "rise_from_its_starting_place_Å": -0.16, "bader_charges_e": {"Zn131": 1.28, "N144": -1.16, "sum over the ligands": -0.41}, "gap_eV": {"r²SCAN+rVV10": 1.8, "HSE06-D3(BJ)": 3.07}, "band_edges_from_the_vacuum_eV": {"r²SCAN+rVV10": {"highest_filled": -6.92, "lowest_empty": -5.12}, "HSE06-D3(BJ)": {"highest_filled": -7.81, "lowest_empty": -4.75}}, "dipole_e_Å": 0.72, "positions_Å": "F107 -1.14 4.83 15.85; O117 0.57 7.09 16.39; F122 1.90 4.48 16.87; Zn131 0.14 5.49 17.32; Zn136 -1.34 2.73 17.66; N144 -0.67 4.35 18.66; C145 0.34 3.84 19.62; C146 -1.75 5.03 19.42; H147 1.13 3.31 19.09; H148 -0.13 3.14 20.32; H149 0.78 4.65 20.20; H150 -2.53 5.39 18.76; H151 -2.21 4.32 20.12; H152 -1.35 5.87 20.00"}, {"state": "HNMe₂", "formula": "C₂H₇N", "bonded_neighbours_Å": {"H1": "N2 1.01"}, "bader_charges_e": {"H1": 0.34, "N2": -1.03}}, {"state": "HF", "formula": "HF", "bonded_neighbours_Å": {"H1": "F2 0.92"}, "bader_charges_e": {"H1": 0.72, "F2": -0.72}}, {"state": "the surface without its Zn atom and 2 F", "formula": "Zn₆₃O₄₈F₃₀", "other_starts_relaxed_by_dft_lie_higher_by_eV": [0.12, 0.54, 0.57], "bonded_neighbours_Å": {"F141": "Zn113 2.04, Zn101 2.05, Zn132 2.16", "F122": "Zn110 1.92, Zn115 1.98", "Zn113": "O126 1.84, O97 1.94, F124 1.99, F141 2.04", "Zn112": "O127 1.84, O95 1.94, F124 1.99, F106 2.04", "Zn101": "O99 1.93, O79 1.94, O76 1.96, F141 2.05", "Zn135": "O128 1.86, O120 1.96, F139 1.93, F106 2.23", "Zn91": "O78 1.94, O96 1.94, O76 1.95, F106 2.04", "O117": "Zn90 1.93, Zn109 1.94, Zn132 1.97, Zn130 2.05"}, "gap_eV": {"r²SCAN+rVV10": 1.8, "HSE06-D3(BJ)": 3.09}, "dipole_e_Å": 0.03, "positions_Å": "Zn91 -0.54 4.08 14.19; Zn101 1.22 6.85 14.25; Zn112 -2.98 5.39 16.13; Zn113 -1.09 8.41 16.19; O117 2.30 10.07 16.04; F122 2.46 4.15 17.10; Zn135 -1.55 2.36 17.23; F141 0.70 7.43 16.14"}, {"state": "ZnF(NMe₂)", "formula": "ZnC₂H₆NF", "bonded_neighbours_Å": {"Zn1": "F2 1.72, N3 1.78"}, "bader_charges_e": {"Zn1": 1.18, "N3": -1.19}, "homo_lumo_gap_eV": {"r²SCAN+rVV10": 3.68, "HSE06-D3(BJ)": 4.51}, "positions_Å": "Zn1 7.55 9.55 8.50; F2 6.20 10.54 8.89; N3 8.87 8.46 7.99; C4 9.17 7.24 8.71; C5 10.01 8.96 7.26; H6 9.98 7.37 9.45; H7 9.49 6.46 8.01; H8 8.29 6.87 9.24; H9 10.87 9.20 7.90; H10 9.76 9.87 6.70; H11 10.35 8.21 6.53"}, {"state": "ZnF₂", "formula": "ZnF₂", "bonded_neighbours_Å": {"Zn1": "F3 1.71, F2 1.71"}, "bader_charges_e": {"Zn1": 1.36, "F3": -0.68}}, {"state": "Ga(NMe₂)₃", "formula": "GaC₆H₁₈N₃", "bonded_neighbours_Å": {"Ga1": "N11 1.81, N20 1.81, N2 1.81"}, "bader_charges_e": {"Ga1": 1.65, "N20": -1.27}}, {"state": "GaF(NMe₂)₂", "formula": "GaC₄H₁₂N₂F", "bonded_neighbours_Å": {"Ga1": "F2 1.76, N3 1.79, N12 1.79"}, "bader_charges_e": {"Ga1": 1.75, "F2": -0.75, "N12": -1.28}}]}, "run_times": ["r²SCAN+rVV10 relaxation in our DFT code, with the learned potential PET-MAD choosing the steps, 12 runs (141 to 152 atoms): 41 to 101 s each on 16 vCPUs (AMD EPYC, Intel Xeon 6975P-C).", "r²SCAN+rVV10 single point in our DFT code, with a search for lower electronic states, 12 runs (141 to 152 atoms): 67 to 311 s each on 16 vCPUs (AMD EPYC, Intel Xeon, Intel Xeon 6975P-C).", "search for low forms with the learned potential PET-MAD and D3(BJ), 6 runs (141 to 152 atoms): 1,129 to 4,819 s each on 16 vCPUs (AMD EPYC).", "search for low forms with the learned potential PET-MAD and D3(BJ) (144 atoms): 1,918 s on 32 vCPUs (AMD EPYC).", "rev-vdW-DF2 single point in our DFT code, with a search for lower electronic states, 4 runs (141 to 152 atoms): 48 to 89 s each on 16 vCPUs (AMD EPYC, Intel Xeon 6975P-C).", "RPBE single point in our DFT code, with a search for lower electronic states, 4 runs (141 to 152 atoms): 33 to 50 s each on 16 vCPUs (AMD EPYC, AMD EPYC 9R45).", "HSE06-D3(BJ) single point in our DFT code, with a search for lower electronic states, 2 runs (144 to 152 atoms): 15 to 22 s each on one H200.", "ωB97M-V single point in our DFT code, with a search for lower electronic states, 2 runs (144 to 152 atoms): 29 to 39 s each on one H200.", "search for a molecule's low forms with the learned potential OrbMol-v2, 6 runs (2 to 28 atoms): 10 to 105 s each on 8 vCPUs (AMD EPYC, Intel Xeon).", "r²SCAN+rVV10 relaxation of a molecule in our DFT code, with the learned potential OrbMol-v2 choosing the steps, 6 runs (2 to 28 atoms): 12 to 58 s each on 16 vCPUs (AMD EPYC, Intel Xeon).", "r²SCAN+rVV10 single point of a molecule in our DFT code, with a search for lower electronic states, 4 runs (2 to 11 atoms): 30 to 39 s each on 8 vCPUs (AMD EPYC).", "rev-vdW-DF2 single point of a molecule in our DFT code, with a search for lower electronic states, 4 runs (2 to 11 atoms): 16 to 27 s each on 8 vCPUs (AMD EPYC).", "RPBE single point of a molecule in our DFT code, with a search for lower electronic states, 4 runs (2 to 11 atoms): 9 to 15 s each on 8 vCPUs (AMD EPYC).", "HSE06-D3(BJ) single point of a molecule in our DFT code, with a search for lower electronic states, 3 runs (2 to 10 atoms): 19 to 29 s each on 8 vCPUs (AMD EPYC).", "ωB97M-V single point of a molecule in our DFT code, with a search for lower electronic states, 3 runs (2 to 10 atoms): 60 to 83 s each on 8 vCPUs (AMD EPYC).", "HSE06-D3(BJ) single point in our DFT code, with a search for lower electronic states, 2 runs (141 atoms): 345 to 509 s each on 16 vCPUs (AMD EPYC, Intel Xeon).", "ωB97M-V single point in our DFT code, with a search for lower electronic states, 2 runs (141 atoms): 937 to 1,202 s each on 16 vCPUs (AMD EPYC).", "HSE06-D3(BJ) single point of a molecule in our DFT code, with a search for lower electronic states, 3 runs (11 to 28 atoms): 9 to 15 s each on one H200.", "ωB97M-V single point of a molecule in our DFT code, with a search for lower electronic states, 3 runs (11 to 28 atoms): 16 to 29 s each on one H200.", "r²SCAN+rVV10 single point of a molecule in our DFT code, with a search for lower electronic states, 2 runs (20 to 28 atoms): 36 to 44 s each on 16 vCPUs (AMD EPYC).", "rev-vdW-DF2 single point of a molecule in our DFT code, with a search for lower electronic states, 2 runs (20 to 28 atoms): 24 s each on 16 vCPUs (AMD EPYC).", "RPBE single point of a molecule in our DFT code, with a search for lower electronic states, 2 runs (20 to 28 atoms): 15 to 16 s each on 16 vCPUs (AMD EPYC)."]}